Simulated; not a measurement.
{"material": "TiSi₂ on CdS(0001)", "family": "semiconductors under one contact", "design": {"semiconductor": "CdS", "face": "(0001)", "contact": "TiSi2"}, "name": "TiSi₂ on CdS(0001)", "semiconductor": "CdS", "semiconductor_face": "(0001)", "contact": "TiSi2", "contact_structure": "C54", "contact_space_group": "Fddd", "spin": "none, so any magnetic order is left out", "terminating_element": null, "segregated_element": null, "method": "Periodic cells of alternating semiconductor and contact, each with two interfaces and its own orientation of the contact, which takes the strain. The learned potential PET-MAD chose each cell's endings and arrangement. Our DFT code then relaxed all but the semiconductor's middle in r²SCAN (PAW, 480 eV). A barrier joins r²SCAN's Fermi level to the bulk's HSE06 band edges through the electrostatic potential in that middle, with spin–orbit coupling in the valence edge. It is the named face's, and the interface energy is the mean of that face's and the opposite one's. The interface energy is against the bulk semiconductor and the strained contact, whose strain energy is the learned potential's, at the chemical potentials given, which are in the middle of any range that is left free, and against the pure element for any added atoms. That with no reservoir has each cell at the potentials that favour it least, of those that the two crystals allow. A relaxation has settled once its forces are under 0.12 eV/Å and the next step promises under 0.03 eV, or once they are under 0.35 eV/Å and two steps have gained under 0.03 eV.", "check_against_measurements": {"summary": "The calculated electron barriers were compared with 84 published values, for cleanly laid metals and a few silicides on 16 semiconductors, and their difference between two semiconductors under one contact was 0.42 eV off (root mean square), or 0.38 eV without two partly finished cases. Diamond, SiC, GaN and ZnO were then set aside, as their barriers had been 0.6 to 1.2 eV off in separate checks of changing the contact, and on the other eleven it was 0.30 eV off, against 0.58 eV for predicting none, with barriers that were 0.16 eV too low on average, and nearly 0.4 eV on ZnS, ZnTe and CdTe. The difference between two contacts on one III–V crystal was worse than predicting none, and so was that between two nitrides or other such compounds on Si or Ge. On Ge, counting a later comparison, six of the seven contacts that were calculated under 0.35 eV measure 0.49 to 0.60. The ordered alloys, InAs, GaSb, AlSb, AlP, BP, BAs, BeTe, CdSe, the polar faces of CdS, compound contacts on any of these but Si and Ge, hole barriers, interface energies and the effect of changing the face are unchecked.", "properties": {"electron barrier": {"bar": "missed, with an error in a change of 0.42 eV, against a bar of 0.40 and 1.50 for predicting no change, once two partly finished cases are counted", "least_change_taken_as_resolved": "0.45 eV"}}, "failed": {"a barrier's change between two contacts on one III–V crystal": "an error in a change of 0.22 eV, against a bar of 0.40 and 0.17 for predicting no change", "a barrier's change between two nitrides or other such compounds on Si or Ge": "an error in a change of 0.36 eV, against a bar of 0.40 and 0.26 for predicting no change"}}, "notes": ["on this polar face the barrier is rough, as the potential's slope in the semiconductor's middle is followed in a straight line to the face", "every interface is clean and at 0 K; the search lets the outer 3 to 4 Å of each crystal mix, which for a reactive metal can take up most or all of the contact, as that may be only 11 Å thick", "the search is short and can miss the lowest arrangement, and the barriers have no image lowering or band bending", "the k-mesh is shifted to leave out the zone's centre, so states at a band's very edge aren't sampled; a negative barrier means that the Fermi level lies in the band, and its size is rough", "VASP supplied the band edges' small steps from the k-mesh to the true extrema, and the spin–orbit shift", "the search could add or remove outer atoms, so the element that meets the contact needn't be the one that usually ends this face"], "caution": "Some of these results are doubtful; see the notes after them.", "electron_barrier_eV": -0.34, "hole_barrier_eV": 2.5, "hse06_band_gap_eV": 2.16, "interface_energy_J_per_m2": 0.72, "interface_energy_with_no_reservoir_J_per_m2": 1.76, "values_are": "means over the cells", "cells_without_a_result": 0, "barrier_standard_error_eV": 0.1, "barrier_standard_error_is": "from the 0.14 eV by which such a contact's cells usually scatter", "chemical_potentials_against_the_elements_eV": {"Cd": -0.81, "S": -0.81, "Ti": -0.79, "Si": -0.4}, "cells": [{"contact_face": "(001)", "contact_strains_percent": [1.3, 0.7], "area_angstrom2": 60.2, "formula": "Cd28S33Si36Ti22", "electron_barrier_eV": -0.4, "hole_barrier_eV": 2.57, "interface_energy_J_per_m2": 0.71, "rough_electron_barrier_at_the_opposite_face_eV": 0.88, "k_mesh": [4, 4, 1], "largest_force_eV_per_angstrom": 0.093, "relaxation_settled": true, "thickest_mixed_layer_angstrom": 0.0, "contact_atoms": 58, "contact_atoms_over_3.6_angstrom_from_the_semiconductors": 41, "structure_from_the_learned_potential": {"lattice_angstrom": [[8.341, 0.0, 0.0], [-4.17, 7.223, 0.0], [2.194, -1.242, 40.175]], "species": ["Ti", "Si", "Si", "Si", "Si", "Si", "Si", "Ti", "Ti", "Si", "Si", "Si", "Ti", "Ti", "Ti", "S", "S", "S", "S", "S", "Cd", "Cd", "Cd", "Cd", "S", "S", "S", "S", "Cd", "Cd", "Cd", "Cd", "S", "S", "S", "S", "Cd", "Cd", "Cd", "Cd", "S", "S", "S", "S", "Cd", "Cd", "Cd", "Cd", "S", "S", "S", "S", "Cd", "Cd", "Cd", "Cd", "S", "S", "S", "S", "Cd", "Cd", "Cd", "Cd", "S", "S", "S", "S", "Cd", "Cd", "Cd", "Cd", "S", "S", "S", "S", "Si", "Ti", "Ti", "Ti", "Ti", "Si", "Si", "Si", "Si", "Ti", "Ti", "Si", "Ti", "Si", "Si", "Si", "Ti", "Ti", "Ti", "Si", "Si", "Si", "Si", "Si", "Si", "Ti", "Ti", "Ti", "Si", "Si", "Si", "Si", "Si", "Si", "Ti", "Ti", "Ti", "Si", "Si", "Si", "Si", "Si", "Si"], "cartesian_positions_angstrom": [[3.972, 4.946, -16.891], [6.664, 0.21, -16.858], [1.124, 4.964, -16.852], [1.337, 0.077, -16.85], [2.69, 2.464, -16.848], [-1.642, 5.004, -16.824], [5.276, 2.546, -16.825], [3.979, 0.123, -16.8], [-0.202, 2.542, -16.769], [3.986, 6.849, -15.102], [2.384, 3.995, -15.062], [5.486, 4.054, -14.929], [-0.218, 4.918, -14.618], [6.061, 1.373, -14.592], [1.876, 1.355, -14.48], [3.979, 0.123, -14.426], [-0.21, 2.544, -14.362], [-0.052, 4.975, -12.174], [6.114, 1.166, -12.156], [1.854, 1.365, -12.097], [2.492, 4.091, -11.666], [3.899, 6.559, -11.625], [3.914, 0.154, -11.243], [-1.557, 3.315, -11.154], [2.079, 3.638, -9.012], [4.145, 7.214, -9.014], [-2.079, 3.605, -8.758], [4.152, 0.008, -8.749], [2.124, 5.996, -8.052], [0.084, 2.359, -8.05], [4.087, 2.449, -8.044], [-2.164, 6.065, -8.044], [2.085, 6.019, -5.5], [4.17, 2.408, -5.5], [-2.085, 6.019, -5.5], [0.0, 2.408, -5.5], [0.0, 0.0, -4.666], [-2.085, 3.612, -4.666], [4.17, 0.0, -4.666], [2.085, 3.612, -4.666], [0.0, 0.0, -2.112], [-2.085, 3.612, -2.112], [4.17, 0.0, -2.112], [2.085, 3.612, -2.112], [2.085, 6.019, -1.277], [4.17, 2.408, -1.277], [-2.085, 6.019, -1.277], [0.0, 2.408, -1.277], [2.085, 6.019, 1.277], [4.17, 2.408, 1.277], [-2.085, 6.019, 1.277], [0.0, 2.408, 1.277], [0.0, 0.0, 2.112], [-2.085, 3.612, 2.112], [4.17, 0.0, 2.112], [2.085, 3.612, 2.112], [0.0, 0.0, 4.666], [-2.085, 3.612, 4.666], [4.17, 0.0, 4.666], [2.085, 3.612, 4.666], [2.085, 6.019, 5.5], [4.17, 2.408, 5.5], [-2.085, 6.019, 5.5], [0.0, 2.408, 5.5], [0.136, 2.375, 8.019], [-2.147, 6.028, 8.039], [4.144, 2.419, 8.116], [2.025, 6.027, 8.132], [-2.027, 3.564, 8.526], [4.123, 7.225, 8.858], [4.086, -0.012, 8.887], [2.097, 3.659, 9.077], [-0.891, 3.914, 10.889], [0.042, 0.221, 11.469], [3.719, 0.174, 11.474], [2.152, 3.647, 11.686], [5.985, 4.355, 12.407], [0.313, 5.239, 12.642], [-0.12, 2.426, 12.706], [3.659, 5.305, 12.723], [4.12, 2.411, 12.697], [-2.258, 6.932, 12.784], [6.179, 0.646, 13.032], [0.619, 3.734, 14.784], [3.389, 3.699, 14.804], [6.196, 3.638, 14.829], [1.998, 1.31, 14.87], [4.688, 1.252, 14.877], [2.003, 6.084, 14.896], [-0.734, 6.161, 14.849], [4.736, 6.141, 14.889], [7.651, 1.23, 14.88], [6.174, 1.302, 16.979], [-2.163, 6.105, 16.968], [2.006, 3.7, 16.971], [3.408, 6.076, 17.001], [-0.741, 3.672, 16.935], [3.392, 1.257, 16.995], [4.763, 3.715, 16.934], [0.622, 1.338, 17.005], [0.585, 6.142, 16.984], [4.097, 7.313, 19.095], [-0.078, 4.895, 19.09], [4.089, 2.496, 19.094], [6.854, 2.54, 19.078], [-1.498, 7.339, 19.089], [2.685, 4.937, 19.1], [5.499, 4.854, 19.077], [1.342, 2.459, 19.098], [1.338, 7.27, 19.082], [-0.075, 2.491, 21.194], [-0.082, 7.314, 21.175], [4.102, 4.896, 21.216], [-2.826, 7.288, 21.235], [1.349, 4.865, 21.2], [5.509, 2.448, 21.192], [-1.502, 4.961, 21.19], [2.684, 2.507, 21.233], [2.668, 7.337, 21.194]]}, "structure_relaxed_in_r2scan": {"lattice_angstrom": [[8.341, 0.0, 0.0], [-4.17, 7.223, 0.0], [2.155, -1.269, 40.252]], "species": ["Ti", "Si", "Si", "Si", "Si", "Si", "Si", "Ti", "Ti", "Si", "Si", "Si", "Ti", "Ti", "Ti", "S", "S", "S", "S", "S", "Cd", "Cd", "Cd", "Cd", "S", "S", "S", "S", "Cd", "Cd", "Cd", "Cd", "S", "S", "S", "S", "Cd", "Cd", "Cd", "Cd", "S", "S", "S", "S", "Cd", "Cd", "Cd", "Cd", "S", "S", "S", "S", "Cd", "Cd", "Cd", "Cd", "S", "S", "S", "S", "Cd", "Cd", "Cd", "Cd", "S", "S", "S", "S", "Cd", "Cd", "Cd", "Cd", "S", "S", "S", "S", "Si", "Ti", "Ti", "Ti", "Ti", "Si", "Si", "Si", "Si", "Ti", "Ti", "Si", "Ti", "Si", "Si", "Si", "Ti", "Ti", "Ti", "Si", "Si", "Si", "Si", "Si", "Si", "Ti", "Ti", "Ti", "Si", "Si", "Si", "Si", "Si", "Si", "Ti", "Ti", "Ti", "Si", "Si", "Si", "Si", "Si", "Si"], "cartesian_positions_angstrom": [[3.961, 4.948, -16.925], [6.646, 0.211, -16.842], [1.133, 4.949, -16.831], [1.325, 0.052, -16.857], [2.699, 2.494, -16.846], [-1.646, 4.975, -16.836], [5.284, 2.541, -16.83], [3.975, 0.113, -16.772], [-0.247, 2.547, -16.76], [3.99, 6.794, -15.08], [2.482, 4.009, -15.003], [5.426, 4.049, -14.914], [-0.238, 4.906, -14.656], [6.08, 1.387, -14.599], [1.855, 1.346, -14.52], [3.965, 0.134, -14.397], [-0.208, 2.558, -14.34], [-0.06, 4.989, -12.157], [6.095, 1.167, -12.129], [1.811, 1.353, -12.092], [2.462, 4.122, -11.689], [3.916, 6.612, -11.646], [3.879, 0.167, -11.253], [-1.577, 3.331, -11.173], [2.09, 3.639, -9.016], [4.15, 7.204, -8.999], [-2.069, 3.602, -8.755], [4.154, 0.011, -8.754], [2.118, 5.996, -8.068], [0.09, 2.359, -8.074], [4.098, 2.45, -8.058], [-2.151, 6.057, -8.056], [2.085, 6.019, -5.5], [4.17, 2.408, -5.5], [-2.085, 6.019, -5.5], [0.0, 2.408, -5.5], [0.0, 0.0, -4.666], [-2.085, 3.612, -4.666], [4.17, 0.0, -4.666], [2.085, 3.612, -4.666], [0.0, 0.0, -2.112], [-2.085, 3.612, -2.112], [4.17, 0.0, -2.112], [2.085, 3.612, -2.112], [2.085, 6.019, -1.277], [4.17, 2.408, -1.277], [-2.085, 6.019, -1.277], [0.0, 2.408, -1.277], [2.085, 6.019, 1.277], [4.17, 2.408, 1.277], [-2.085, 6.019, 1.277], [0.0, 2.408, 1.277], [0.0, 0.0, 2.112], [-2.085, 3.612, 2.112], [4.17, 0.0, 2.112], [2.085, 3.612, 2.112], [0.0, 0.0, 4.666], [-2.085, 3.612, 4.666], [4.17, 0.0, 4.666], [2.085, 3.612, 4.666], [2.085, 6.019, 5.5], [4.17, 2.408, 5.5], [-2.085, 6.019, 5.5], [0.0, 2.408, 5.5], [0.156, 2.399, 8.021], [-2.1, 6.066, 8.032], [4.185, 2.437, 8.102], [2.056, 6.053, 8.107], [-1.998, 3.602, 8.559], [4.158, 7.239, 8.875], [4.134, 0.012, 8.946], [2.138, 3.678, 9.072], [-0.91, 3.984, 10.926], [0.074, 0.257, 11.457], [3.8, 0.23, 11.51], [2.235, 3.689, 11.643], [6.014, 4.507, 12.508], [0.409, 5.229, 12.634], [-0.382, 2.423, 12.734], [3.621, 5.337, 12.785], [4.296, 2.493, 12.712], [-2.269, 6.972, 12.746], [6.094, 0.637, 13.075], [0.631, 3.65, 14.751], [3.307, 3.615, 14.786], [6.137, 3.552, 14.863], [1.974, 1.218, 14.891], [4.626, 1.255, 14.899], [1.961, 5.998, 14.909], [-0.744, 6.126, 14.85], [4.7, 6.122, 14.919], [7.629, 1.211, 14.914], [6.138, 1.27, 17.009], [-2.19, 6.066, 16.994], [1.964, 3.666, 17.0], [3.374, 6.055, 17.035], [-0.758, 3.665, 16.954], [3.368, 1.239, 17.028], [4.706, 3.654, 16.957], [0.598, 1.266, 17.032], [0.55, 6.079, 17.004], [4.061, 7.276, 19.136], [-0.114, 4.862, 19.128], [4.061, 2.454, 19.134], [6.836, 2.511, 19.113], [-1.535, 7.298, 19.135], [2.652, 4.896, 19.153], [5.463, 4.806, 19.105], [1.301, 2.443, 19.138], [1.315, 7.237, 19.127], [-0.102, 2.446, 21.26], [-0.12, 7.277, 21.244], [4.079, 4.843, 21.298], [-2.872, 7.251, 21.307], [1.307, 4.84, 21.273], [5.477, 2.393, 21.248], [-1.53, 4.935, 21.242], [2.647, 2.461, 21.304], [2.643, 7.284, 21.268]]}}, {"contact_face": "(010)", "contact_strains_percent": [0.7, -2.1], "area_angstrom2": 60.2, "formula": "Cd27S32Si35Ti23", "electron_barrier_eV": -0.28, "hole_barrier_eV": 2.44, "interface_energy_J_per_m2": 0.74, "rough_electron_barrier_at_the_opposite_face_eV": 0.52, "k_mesh": [4, 4, 1], "largest_force_eV_per_angstrom": 0.081, "relaxation_settled": true, "thickest_mixed_layer_angstrom": 0.6, "contact_atoms": 58, "contact_atoms_over_3.6_angstrom_from_the_semiconductors": 40, "structure_from_the_learned_potential": {"lattice_angstrom": [[8.341, 0.0, 0.0], [-4.17, 7.223, 0.0], [0.829, -1.909, 39.734]], "species": ["Si", "Si", "Si", "Ti", "Ti", "Ti", "Si", "Si", "Si", "Si", "Si", "Si", "Ti", "Ti", "Ti", "Ti", "S", "S", "S", "S", "Cd", "Cd", "Cd", "S", "S", "S", "S", "Cd", "Cd", "Cd", "Cd", "S", "S", "S", "S", "Cd", "Cd", "Cd", "Cd", "S", "S", "S", "S", "Cd", "Cd", "Cd", "Cd", "S", "S", "S", "S", "Cd", "Cd", "Cd", "Cd", "S", "S", "S", "S", "Cd", "Cd", "Cd", "Cd", "S", "S", "S", "S", "Cd", "Cd", "Cd", "Cd", "S", "S", "S", "Ti", "S", "Ti", "Ti", "Ti", "Si", "Si", "Si", "Si", "Si", "Ti", "Ti", "Ti", "Si", "Si", "Si", "Si", "Si", "Si", "Ti", "Ti", "Ti", "Si", "Si", "Si", "Si", "Si", "Si", "Ti", "Ti", "Ti", "Si", "Si", "Si", "Si", "Si", "Si", "Ti", "Ti", "Ti", "Si", "Si", "Si"], "cartesian_positions_angstrom": [[-1.371, 6.484, -17.07], [6.985, 1.675, -17.044], [2.799, 4.09, -17.006], [4.904, 2.876, -16.338], [0.712, 0.472, -16.293], [0.709, 5.287, -16.263], [2.868, 1.65, -15.592], [2.776, 6.504, -15.511], [-1.396, 4.085, -15.442], [4.824, 5.262, -15.14], [0.842, 2.829, -15.074], [4.888, 0.46, -14.87], [-1.495, 6.522, -14.366], [7.042, 1.702, -14.282], [2.88, 4.028, -14.17], [-0.02, 4.365, -13.299], [1.917, 5.352, -12.351], [3.863, 2.59, -12.31], [-1.722, 5.866, -12.151], [-0.574, 2.322, -12.062], [4.524, 0.161, -11.633], [5.726, 3.716, -11.064], [1.724, 3.058, -11.003], [4.274, 0.016, -9.083], [-4.142, 7.186, -9.102], [-2.121, 3.669, -8.674], [1.994, 3.55, -8.639], [2.202, 6.083, -8.075], [-2.094, 6.189, -8.069], [4.149, 2.329, -8.02], [-0.119, 2.184, -8.01], [2.085, 6.019, -5.5], [4.17, 2.408, -5.5], [-2.085, 6.019, -5.5], [0.0, 2.408, -5.5], [0.0, 0.0, -4.666], [-2.085, 3.612, -4.666], [4.17, 0.0, -4.666], [2.085, 3.612, -4.666], [0.0, 0.0, -2.112], [-2.085, 3.612, -2.112], [4.17, 0.0, -2.112], [2.085, 3.612, -2.112], [2.085, 6.019, -1.277], [4.17, 2.408, -1.277], [-2.085, 6.019, -1.277], [0.0, 2.408, -1.277], [2.085, 6.019, 1.277], [4.17, 2.408, 1.277], [-2.085, 6.019, 1.277], [0.0, 2.408, 1.277], [0.0, 0.0, 2.112], [-2.085, 3.612, 2.112], [4.17, 0.0, 2.112], [2.085, 3.612, 2.112], [0.0, 0.0, 4.666], [-2.085, 3.612, 4.666], [4.17, 0.0, 4.666], [2.085, 3.612, 4.666], [2.085, 6.019, 5.5], [4.17, 2.408, 5.5], [-2.085, 6.019, 5.5], [0.0, 2.408, 5.5], [1.922, 6.191, 7.952], [4.158, 2.508, 8.093], [0.187, 2.321, 8.126], [-2.169, 5.766, 8.145], [-0.043, -0.144, 8.822], [3.91, 0.068, 8.632], [2.123, 3.834, 8.834], [6.365, 3.297, 9.102], [3.11, 5.326, 10.902], [4.215, 0.209, 11.166], [7.072, 2.108, 11.39], [2.168, 7.157, 12.088], [5.921, 5.175, 12.693], [3.7, 4.662, 13.13], [-0.647, 6.794, 13.242], [6.36, 2.921, 13.496], [1.5, 5.692, 14.022], [1.624, 1.043, 14.073], [3.836, 2.267, 14.278], [3.644, 7.057, 14.322], [-0.493, 4.53, 14.788], [5.723, 5.806, 15.139], [1.617, 3.34, 15.239], [5.695, 0.853, 15.256], [7.776, 2.168, 15.919], [3.652, 4.625, 15.894], [-0.558, 6.963, 15.972], [1.549, 0.978, 16.519], [5.714, 3.374, 16.283], [1.538, 5.756, 16.565], [3.652, 2.184, 17.206], [-0.549, 4.57, 17.358], [3.628, 7.002, 17.218], [1.566, 3.371, 18.0], [5.704, 5.791, 17.964], [5.715, 0.98, 17.99], [7.804, 2.166, 18.585], [3.636, 4.587, 18.586], [-0.54, 6.992, 18.618], [5.719, 3.381, 19.297], [1.553, 5.784, 19.338], [1.546, 0.975, 19.322], [-0.537, 4.577, 20.072], [3.637, 6.99, 20.048], [3.637, 2.18, 20.036], [1.552, 3.372, 20.68], [5.721, 5.791, 20.671], [5.723, 0.972, 20.645], [3.628, 4.588, 21.383], [-0.525, 6.989, 21.39], [7.808, 2.172, 21.414], [1.552, 5.778, 22.174], [1.565, 0.975, 22.126], [5.704, 3.378, 22.092]]}, "structure_relaxed_in_r2scan": {"lattice_angstrom": [[8.341, 0.0, 0.0], [-4.17, 7.223, 0.0], [0.802, -1.899, 39.78]], "species": ["Si", "Si", "Si", "Ti", "Ti", "Ti", "Si", "Si", "Si", "Si", "Si", "Si", "Ti", "Ti", "Ti", "Ti", "S", "S", "S", "S", "Cd", "Cd", "Cd", "S", "S", "S", "S", "Cd", "Cd", "Cd", "Cd", "S", "S", "S", "S", "Cd", "Cd", "Cd", "Cd", "S", "S", "S", "S", "Cd", "Cd", "Cd", "Cd", "S", "S", "S", "S", "Cd", "Cd", "Cd", "Cd", "S", "S", "S", "S", "Cd", "Cd", "Cd", "Cd", "S", "S", "S", "S", "Cd", "Cd", "Cd", "Cd", "S", "S", "S", "Ti", "S", "Ti", "Ti", "Ti", "Si", "Si", "Si", "Si", "Si", "Ti", "Ti", "Ti", "Si", "Si", "Si", "Si", "Si", "Si", "Ti", "Ti", "Ti", "Si", "Si", "Si", "Si", "Si", "Si", "Ti", "Ti", "Ti", "Si", "Si", "Si", "Si", "Si", "Si", "Ti", "Ti", "Ti", "Si", "Si", "Si"], "cartesian_positions_angstrom": [[-1.359, 6.476, -17.084], [7.002, 1.662, -17.106], [2.818, 4.085, -17.033], [4.932, 2.875, -16.366], [0.727, 0.486, -16.328], [0.725, 5.283, -16.297], [2.876, 1.652, -15.616], [2.792, 6.522, -15.594], [-1.388, 4.08, -15.459], [4.825, 5.29, -15.142], [0.854, 2.837, -15.098], [4.908, 0.454, -14.872], [-1.472, 6.515, -14.377], [7.081, 1.695, -14.308], [2.879, 4.022, -14.177], [-0.065, 4.33, -13.264], [1.903, 5.323, -12.379], [3.822, 2.614, -12.289], [-1.705, 5.866, -12.156], [-0.619, 2.288, -12.06], [4.576, 0.184, -11.748], [5.725, 3.71, -11.076], [1.685, 3.082, -10.996], [4.275, 0.021, -9.111], [-4.143, 7.194, -9.084], [-2.136, 3.677, -8.668], [1.989, 3.555, -8.62], [2.18, 6.093, -8.086], [-2.076, 6.199, -8.086], [4.141, 2.318, -8.031], [-0.131, 2.207, -8.02], [2.085, 6.019, -5.5], [4.17, 2.408, -5.5], [-2.085, 6.019, -5.5], [0.0, 2.408, -5.5], [0.0, 0.0, -4.666], [-2.085, 3.612, -4.666], [4.17, 0.0, -4.666], [2.085, 3.612, -4.666], [0.0, 0.0, -2.112], [-2.085, 3.612, -2.112], [4.17, 0.0, -2.112], [2.085, 3.612, -2.112], [2.085, 6.019, -1.277], [4.17, 2.408, -1.277], [-2.085, 6.019, -1.277], [0.0, 2.408, -1.277], [2.085, 6.019, 1.277], [4.17, 2.408, 1.277], [-2.085, 6.019, 1.277], [0.0, 2.408, 1.277], [0.0, 0.0, 2.112], [-2.085, 3.612, 2.112], [4.17, 0.0, 2.112], [2.085, 3.612, 2.112], [0.0, 0.0, 4.666], [-2.085, 3.612, 4.666], [4.17, 0.0, 4.666], [2.085, 3.612, 4.666], [2.085, 6.019, 5.5], [4.17, 2.408, 5.5], [-2.085, 6.019, 5.5], [0.0, 2.408, 5.5], [1.943, 6.179, 7.939], [4.17, 2.49, 8.079], [0.198, 2.294, 8.114], [-2.162, 5.749, 8.129], [-0.028, -0.167, 8.924], [3.932, 0.037, 8.652], [2.136, 3.823, 8.831], [6.377, 3.285, 9.129], [3.15, 5.379, 10.907], [4.2, 0.197, 11.159], [7.108, 2.128, 11.379], [2.15, 7.192, 12.077], [5.936, 5.168, 12.674], [3.692, 4.677, 13.146], [-0.665, 6.763, 13.239], [6.361, 2.919, 13.527], [1.493, 5.699, 14.034], [1.68, 1.076, 14.032], [3.858, 2.321, 14.309], [3.618, 7.144, 14.334], [-0.5, 4.557, 14.836], [5.684, 5.824, 15.105], [1.617, 3.345, 15.217], [5.672, 0.875, 15.269], [7.787, 2.194, 15.948], [3.643, 4.633, 15.912], [-0.586, 6.96, 15.971], [1.545, 0.978, 16.526], [5.722, 3.399, 16.328], [1.526, 5.757, 16.561], [3.644, 2.19, 17.21], [-0.546, 4.58, 17.407], [3.616, 7.012, 17.223], [1.563, 3.364, 17.981], [5.687, 5.792, 17.928], [5.701, 0.972, 17.988], [7.793, 2.169, 18.615], [3.617, 4.597, 18.626], [-0.55, 6.99, 18.656], [5.712, 3.389, 19.271], [1.531, 5.777, 19.327], [1.537, 0.976, 19.298], [-0.556, 4.579, 20.079], [3.621, 6.995, 20.021], [3.624, 2.191, 20.02], [1.53, 3.374, 20.703], [5.709, 5.797, 20.698], [5.71, 0.982, 20.674], [3.614, 4.589, 21.401], [-0.535, 6.997, 21.426], [7.789, 2.177, 21.449], [1.537, 5.782, 22.174], [1.547, 0.986, 22.132], [5.695, 3.381, 22.111]]}}], "notes_on_the_results": {"notes": ["in cells 1 and 2 the two interfaces together are rich in the semiconductor's anions, as the search could choose among a face's endings and add atoms; a real contact with fewer to draw on could have another barrier", "at electron barriers under 0.18 eV the Fermi level is inside r²SCAN's own conduction band, whose electrons may hold the barrier up", "the search could add or remove atoms at the chemical potentials given, as if from a reservoir, and the interface energy includes what that gained; had the two crystals been their only source, with pure elements left over, the same cells would give 1.76 J/m², or less if those elements reacted in turn", "the calculated gap is 0.2 to 0.4 eV narrower than the measured one"]}, "run_times": ["structure search with the learned potential PET-MAD, 2 runs (117 to 119 atoms): 860 to 966 s each on 16 vCPUs (AMD EPYC).", "r²SCAN relaxation in our DFT code, 2 runs (117 to 119 atoms): 154 to 186 s each on 16 vCPUs (AMD EPYC).", "r²SCAN single point in our DFT code (119 atoms): 419 s on 16 vCPUs (Intel Xeon).", "r²SCAN single point in our DFT code (117 atoms): 165 s on 16 vCPUs (Intel Xeon)."]}